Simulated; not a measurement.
{"formula": "NpNiAsN", "space_group": "P4/nmm", "property": "relaxed structure and formation energy", "method": {"name": "r²SCAN", "program": "dft", "known_error": "On compounds of Pa to Cm in our tests, with or without rVV10, it missed over 50 measured formation enthalpies by 0.07 to 0.08 eV per atom and 147 volumes by 2.2% on average."}, "notes": ["A learned potential took the relaxation's first steps, and DFT finished it. No distortion of lower symmetry was looked for, except any that an order of spins or orbitals brings, so the crystal may be unstable against one.", "The values with spin–orbit coupling rest on a further run, with no atom moved and the spins started along c. All the others leave it out. With Pa to Cm we haven't tested the coupling's effect on the formation energy against measurement, and it can differ much between functionals and between programs.", "The hull is built from a list of measured and predicted phases of these elements, in the same method. Most of those were relaxed by a learned potential and then loosely by DFT, which in a few left the potential's cell as it was.", "In our tests the cohesive energies of 22 transition metals missed by 0.4 eV per atom on average, and a compound carries its elements' errors in proportion.", "In our tests the cohesive energies of Th to Cm missed by up to 1 eV per atom.", "The states at the Fermi level are averaged over about 0.1 eV.", "Our list of phases has no other structure of this formula, so none was compared.", "A partly filled 5f shell has several states in r²SCAN, and a calculation can end in one that is up to 0.1 eV per atom above the lowest, with another gap and another ranking of the magnetic orders. In our tests, r²SCAN's volumes for metals with moments on uranium, plutonium or americium ran from 6% too small to 15% too large.", "The moments on neptunium are the spins alone, without the orbital moment, which opposes the spin and is usually as large or larger. The real moments on neptunium, and their order, may be quite different, and in many such metals they vanish.", "Neptunium has no stable isotope, so this crystal is radioactive.", "DFT can miss strong correlation in the 5f bands of neptunium, so the real states at the Fermi level may be quite different.", "r²SCAN can give a metal moments that are too large, or that the real one lacks, and can choose the wrong order."], "values": {"formation_energy_eV_per_atom": -1.076, "energy_above_hull_meV_per_atom": 0, "cohesive_energy_eV_per_atom": 5.24, "band_gap_eV": 0.0, "states_at_fermi_level_per_eV_per_atom": 0.68, "unenhanced_sommerfeld_coefficient_mJ_per_K2_per_mol_of_atoms": 1.61, "density_g_per_cm3": 10.3, "volume_Å3_per_atom": 15.51, "magnetic_order": "antiferromagnetic", "kind_of_order_is_decided_in_this_method": true, "net_moment_μB_per_formula_unit": 0.0, "formation_energy_with_spin_orbit_eV_per_atom": -1.082, "band_gap_with_spin_orbit_eV": 0.0, "states_at_fermi_level_with_spin_orbit_per_eV_per_atom": 0.64, "dimensions_of_bonding": 3, "is_polar": false, "nearest_neighbours_Å": {"Np–N": 2.25, "Ni–As": 2.32}, "neighbours": {"Np": "4 N at 2.25 Å, 4 As at 3.26 Å, 4 Ni at 3.50 Å and 4 Np at 3.54 Å [1 more As at 3.85 Å]", "Ni": "4 As at 2.32 Å and 4 Ni at 2.79 Å [NiAs₄ tetrahedron, angles 106 to 117°]", "As": "4 Ni at 2.32 Å and 4 Np at 3.26 Å", "N": "4 Np at 2.25 Å"}, "lowest_mixture_of_other_formulas": [{"formula": "Np2AsN2", "space_group": "P-3m1", "share_of_atoms": 0.445, "formation_energy_eV_per_atom": -1.474, "structure_is_by_analogy": true}, {"formula": "Np2Ni12As7", "space_group": "P-6", "share_of_atoms": 0.252, "formation_energy_eV_per_atom": -0.499, "structure_is_by_analogy": true}, {"formula": "Ni11As8", "space_group": "P4_12_12", "share_of_atoms": 0.183, "formation_energy_eV_per_atom": -0.309, "structure_is_from": "the Materials Project"}, {"formula": "Np2N3", "space_group": "Ia-3", "share_of_atoms": 0.12, "formation_energy_eV_per_atom": -1.549, "structure_is_from": "the Materials Project"}], "energy_above_that_mixture_meV_per_atom": -52}, "structure": {"origin_choice": 2, "cell": {"a": 3.948, "c": 7.96}, "sites": [["Np", "2c", 0.25, 0.25, 0.3637], ["Ni", "2a", 0.75, 0.25, 0], ["As", "2c", 0.25, 0.25, 0.847], ["N", "2b", 0.75, 0.25, 0.5]], "relaxed_in": "r²SCAN", "before_relaxation": {"source": "a calculated one from the Alexandria database", "left_out_as_compressed": true, "compared_with": "the relaxed cell, which is over 3% larger"}}, "notes_on_the_results": {"notes": ["Through its 4 As and 4 N, Np shares faces with 4 Np, edges with 4 Np and 4 Ni, and corners with 4 Np and 8 Ni. Through its 4 As, Ni shares edges with 4 Np and 4 Ni, and corners with 8 Np and 4 Ni (Ni–As–Ni 117°).", "The formation energy is relative to α-Np, ferromagnetic fcc Ni, black As (not its usual form) and N₂ molecules.", "The relaxed crystal is itself among the listed phases, one from Alexandria."]}, "run_times": {"relaxation_and_ground_state": ["The learned potential PET-OMat, first guess at the structure, which DFT may not use (8 atoms): 13 s on 4 vCPUs (AMD EPYC).", "r²SCAN single point, 9 runs (8 atoms): from 16 s (294 k-points, light settings) to 2.1 min (784 k-points, spin-polarised) on 4 vCPUs (Intel Xeon), summing to 10 min.", "r²SCAN single point, 5 runs (16 atoms, spin-polarised): from 20 s (150 k-points, light settings) to 2.8 min (392 k-points) on 16 vCPUs (Intel Xeon), summing to 5.4 min.", "r²SCAN relaxation, 2 runs (spin-polarised): 2.0 min (8 atoms, 300 k-points, 10 steps) and 3.8 min (16 atoms, 196 k-points, 8 steps) on 16 vCPUs (Intel Xeon).", "r²SCAN single point with band energies (16 atoms, 392 k-points, bands at 111 k-points, spin-polarised): 97 s on 16 vCPUs (AMD EPYC).", "r²SCAN single point with density of states (16 atoms, 98 k-points, 784-point k-mesh for the density of states, spin-polarised): 87 s on 16 vCPUs (Intel Xeon).", "r²SCAN+SOC single point with density of states (16 atoms, 98 k-points, 784-point k-mesh for the density of states): 12 min on 16 vCPUs (Intel Xeon).", "Together these used 7.7 vCPU-hours."]}}